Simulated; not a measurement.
{"formula": "CaIn2S4", "space_group": "P4_122", "property": "effective masses", "method": {"name": "r²SCAN without spin–orbit coupling or phonons, as the bare bands' conductivity masses, averaged over each edge's carriers at 300 K", "program": "The DFT code and BoltzTraP2 26.3.1", "known_error": "In our tests against HSE06 with spin–orbit coupling, r²SCAN's mean masses were 8% off for the electrons of 12 semiconductors and 13% off for the holes of nine, which were mostly too light."}, "notes": ["A carrier's mass is the harmonic mean over directions.", "The distance to the next band is the least at one k-point, among the states within 0.1 eV of the edge.", "Spin–orbit coupling on its heavy atoms can change the masses markedly.", "The remaining notes are on the crystal's structure and ground state.", "The gap in r²SCAN is typically 20 to 30% too narrow, by our tests."], "values": {"electron_mass_mₑ": 0.19, "electron_density_of_states_mass_mₑ": 0.18, "effective_density_of_conduction_states_at_300_K_per_cm3": 2e+18, "conduction_bottom_at": "Γ", "distance_to_the_next_conduction_band_eV": 0.59, "hole_mass_mₑ": 1.8, "hole_masses_by_direction_mₑ": {"in the ab plane": 1.7, "along c": 2.1}, "hole_density_of_states_mass_mₑ": 4.7, "effective_density_of_valence_states_at_300_K_per_cm3": 2.6e+20, "valence_top_at": "Γ", "distance_to_the_next_valence_band_eV": 0.0}, "structure": {"cell": {"a": 7.856, "c": 10.975}, "sites": [["Ca", "4a", 0, 0.2463, 0], ["In", "4b", 0.5, 0.2418, 0], ["In", "4c", 0.2587, 0.2587, 0.375], ["S", "8d", 0.0086, 0.2611, 0.7459], ["S", "8d", 0.2629, 0.4845, 0.9886]], "relaxed_in": "r²SCAN", "starting_structure": "a calculated one from the Alexandria database"}, "ground_state": {"method": "r²SCAN", "program": "dft", "energy_above_hull_meV_per_atom": 33, "magnetic_order": "none"}, "run_times": {"this_property": ["r²SCAN single point with band energies, 6 runs (28 atoms, 3×3×3 k-mesh): from 20 s (bands at 18 k-points) to 2.5 min (bands at 320 k-points) on 16 vCPUs (AMD EPYC), summing to 6.7 min.", "BoltzTraP2, band interpolation and Boltzmann transport (28 atoms, 12 bands, 463 irreducible k-points): 10 s on 4 vCPUs (AMD EPYC).", "Together these used 1.8 vCPU-hours."]}}